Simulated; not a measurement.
{"formula": "LuYO3", "space_group": "Pnma", "property": "relaxed structure and formation energy", "method": {"name": "r²SCAN", "program": "dft", "known_error": "On oxides and halides in our tests, it missed measured formation enthalpies by 0.07 eV per atom and volumes by 1% on average. Its competing phases and elements may have used any of our builds. Put on one zero, their energies agreed within 0.13 meV per atom in nine of ten, but about one magnetic run in fifty ended in another state."}, "notes": ["A learned potential took the relaxation's first steps, and DFT finished it. No distortion of lower symmetry was looked for, except any that an order of spins or orbitals brings, so the crystal may be unstable against one.", "The hull is built from a list of measured and predicted phases of these elements, in the same method. Most of those were relaxed by a learned potential and then loosely by DFT, which in a few left the potential's cell as it was.", "In our tests the cohesive energies of 22 transition metals missed by 0.4 eV per atom on average, and a compound carries its elements' errors in proportion.", "A label such as O1 counts that element's sites, in the structure's order.", "The formation energy is relative to hcp Lu (ferromagnetic in r²SCAN, unlike the real metal; the moments lower that metal by about 25 meV per Lu atom), hcp Y (ferromagnetic in r²SCAN, unlike the real metal; the moments lower that metal by about 40 meV per Y atom) and O₂ molecules.", "The relaxed crystal is itself among the listed phases, one from the Materials Project.", "The gap in r²SCAN is typically 20 to 30% too narrow, by our tests."], "structure": {"cell": {"a": 5.854, "b": 8.254, "c": 5.576}, "sites": [["Lu", "4a", 0, 0, 0], ["Y", "4c", 0.0571, 0.25, 0.4789], ["O", "4c", 0.4251, 0.25, 0.6464], ["O", "8d", 0.1904, 0.578, 0.6867]], "relaxed_in": "r²SCAN", "before_relaxation": {"source": "a calculated one from the Alexandria database", "space_group": "Pnma", "cell": {"a": 5.876, "b": 8.28, "c": 5.609}, "sites": [["Lu", "4a", 0, 0, 0], ["Y", "4c", 0.0555, 0.25, 0.4799], ["O", "4c", 0.4271, 0.25, 0.6435], ["O", "8d", 0.1911, 0.5765, 0.6878]]}}, "values": {"formation_energy_eV_per_atom": -3.791, "energy_above_hull_meV_per_atom": 74, "cohesive_energy_eV_per_atom": 7.19, "band_gap_eV": 4.97, "gap_is_direct": true, "least_direct_gap_eV": 4.97, "density_g_per_cm3": 7.69, "volume_Å3_per_atom": 13.47, "magnetic_order": "none", "dimensions_of_bonding": 3, "is_polar": false, "nearest_neighbours_Å": {"Lu–O": 2.17, "Y–O": 2.23}, "neighbours": {"Lu": "6 O (2 at 2.17, 2 at 2.19 and 2 at 2.26 Å) [LuO₆ octahedron, angles 85 to 95°]", "Y": "8 O (6 at 2.23 to 2.62 and 2 at 3.05 Å) [1 more O at 3.57 Å]", "O1": "2 Y at 2.23 and 2.35 Å and 2 Lu at 2.26 Å", "O2": "2 Lu at 2.17 and 2.19 Å and 3 Y (1 at 2.23, 1 at 2.62 and 1 at 3.05 Å)"}, "shortest_distances_of_other_pairs_Å": {"Lu–Y": 3.32, "Y–Y": 3.88}, "lowest_mixture_of_other_formulas": [{"formula": "Lu2O3", "space_group": "Ia-3", "share_of_atoms": 0.5, "formation_energy_eV_per_atom": -3.86, "structure_is_from": "the Materials Project"}, {"formula": "Y2O3", "space_group": "Ia-3", "share_of_atoms": 0.5, "formation_energy_eV_per_atom": -3.871, "structure_is_from": "the Materials Project"}], "energy_above_that_mixture_meV_per_atom": 74}, "notes_on_the_results": {"notes": ["Through its 6 O, Lu shares faces with 2 Y, edges with 4 Y, and corners with 6 Lu (Lu–O–Lu 132 to 136°) and 2 Y. Through its 8 O, Y shares faces with 2 Lu, edges with 4 Lu and 4 Y, and corners with 2 Lu and 6 Y.", "Another structure of this formula, one built by analogy with a form of TmYO₃, in space group C2, lies 72 meV per atom below the crystal. That structure has a formation energy of −3.863 eV per atom and 14.4 Å³ per atom, and is listed with 40 atoms in its primitive cell. On its own mesh of k-points, that structure's gap is 4.4 eV in r²SCAN.", "No moments survive from a start with parallel spins.", "The band gap is direct, at Γ."]}, "run_times": {"relaxation_and_ground_state": ["The learned potential PET-MAD, first guess at the structure, which DFT may not use (20 atoms): 13 s on 4 vCPUs (Intel Xeon).", "r²SCAN single point, 2 runs (20 atoms): 20 s (36 k-points, spin-polarised) and 22 s (150 k-points) on 4 vCPUs (AMD EPYC).", "r²SCAN relaxation (20 atoms, 36 k-points, 6 steps): 19 s on 4 vCPUs (AMD EPYC).", "r²SCAN single point with band energies (20 atoms, 36 k-points, bands at 72 k-points): 15 s on 16 vCPUs (AMD EPYC).", "r²SCAN single point with band energies (20 atoms, 36 k-points, bands at 4 k-points): 12 s on 4 vCPUs (AMD EPYC).", "Together these used 9.7 vCPU-minutes."]}}